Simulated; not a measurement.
{"formula": "La6Ir3P", "space_group": "P2_1/m", "property": "plasma frequency and Fermi velocity", "method": {"name": "r²SCAN", "program": "The DFT code and BoltzTraP2 26.3.1", "known_error": "In our tests on 28 metals, its plasma frequencies missed the measured ones by 13% in the median and were mostly too high, most of all in the magnets Fe and FeSn, at 1.7 and 2.6 times the measured."}, "notes": ["BoltzTraP2 interpolated the bands from 1955 irreducible k-points. The sums over the Fermi surface are at 300 K, without spin–orbit coupling. The plasma frequency is Drude's, unscreened. All electrons are taken to have one mean free path λ, which isn't calculated. Correlations that make electrons heavier are left out."], "values": {"plasma_frequency_eV": 1.61, "rms_fermi_velocity_1e5_m_per_s": 2.37, "resistivity_times_mean_free_path_1e-16_ohm_m2": 49.1, "lowest_plasma_frequency_eV": 1.39, "highest_plasma_frequency_eV": 1.79, "resistivity_times_mean_free_path_along_best_axis_1e-16_ohm_m2": 40.0, "resistivity_times_mean_free_path_along_worst_axis_1e-16_ohm_m2": 64.2}, "structure": {"cell": {"a": 11.981, "b": 4.236, "c": 12.089, "beta": 108.32}, "sites": [["La", "2e", 0.0428, 0.25, 0.3971], ["La", "2e", 0.1028, 0.25, 0.9396], ["La", "2e", 0.3807, 0.25, 0.5445], ["La", "2e", 0.5788, 0.25, 0.9047], ["La", "2e", 0.7134, 0.25, 0.239], ["La", "2e", 0.7706, 0.25, 0.7352], ["Ir", "2e", 0.0568, 0.25, 0.1673], ["Ir", "2e", 0.3446, 0.25, 0.9175], ["Ir", "2e", 0.8042, 0.25, 0.5014], ["P", "2e", 0.4472, 0.25, 0.313]], "relaxed_in": "r²SCAN", "starting_structure": "a calculated one from the Alexandria database"}, "ground_state": {"method": "r²SCAN", "program": "dft", "energy_above_hull_meV_per_atom": 40, "magnetic_order": "none"}, "notes_on_the_results": {"notes": ["The plasma frequency is 1.79 eV along b, 1.61 at 7° from [10−1] and 1.39 at 7° from [101], with a root mean square of 1.61. On their own k-mesh, these sums have 0.51 states per eV and atom at the Fermi level.", "The resistivity times λ is 40.0 × 10⁻¹⁶ Ω m² along b, 48.8 along [10−1] and 64.2 along [101], with a harmonic mean of 49.1."]}, "run_times": {"this_property": ["r²SCAN single point with band energies, 11 runs (20 atoms, 84 k-points): from 46 s (bands at 44 k-points) to 4.3 min (bands at 757 k-points) on 16 vCPUs (Intel Xeon), summing to 27 min.", "BoltzTraP2, band interpolation and Boltzmann transport, 5 runs (20 atoms): from 2 s (9 bands, 44 irreducible k-points) to 15 s (10 bands, 1,955 irreducible k-points) on 4 vCPUs (Intel Xeon), summing to 27 s.", "Together these used 7.3 vCPU-hours."]}}